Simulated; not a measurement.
{"material": "amorphous SiO₂/largely crystalline HfO₂ with an oxide layer of 75% Ba and 25% Rb", "family": "dipole layers between amorphous silica and largely crystalline hafnia", "design": {"dopant": "Ba", "codopant": "Rb", "share": 25}, "added_cations_1e14_per_cm2": {"Ba": 5.44, "Rb": 1.81}, "method": "Learned potentials made this structure. NEP89 quenched the two films, and PET-MAD relaxed them, and then, with every mass set to 25 u, melted the middle of the stack at 5000 K, held it at 3200 K for 4.5 ps, cooled it to 1400 K in 9 ps and then to 100 K, and relaxed it. r²SCAN at 500 eV (PAW, Γ point, dipole correction) then relaxed it for up to 12 steps, towards 0.12 eV/Å. Atoms tagged 0 stayed where the potentials put them, and those tagged 2 moved as one body. The undoped stacks' and crystalline oxides' values were calculated beforehand in the DFT code, with the same PAW files. A threshold shift is the vacuum step of a blank, which is the same stack with a layer of HfO₂, less this stack's.", "check_against_measurements": "This method missed its check: for six elements, differences between mean shifts were 0.32 V off, where 0.25 was allowed and predicting no change gives 0.44. That supports a large change's direction, and not its size. The other quantities are unchecked. No measured shift was compared for Ba. No measured shift was compared for Rb.", "limits": "There is no silicon channel, gate metal or fixed charge, and the layer was put at the interface by hand. The potentials have no explicit long-range electrostatics. PET-MAD's energies favour large dipoles more than r²SCAN's do, so it probably exaggerates differences between layers. The slab's free faces can set its gap. The melt's height is fixed by an assumed volume for each oxide, which the added thickness mostly repeats.", "note": "This is one small glass. Its step scatters from glass to glass by 0.6 to 1.2 V, depending on the layer, so only the mean of many is a prediction. A state's shares are as the DFT code divides it among the atoms, and another division would give other shares.", "zero_of_the_shifts": "The blank only adds HfO₂ to HfO₂, which should shift nothing, yet its vacuum step lies 0.26 ± 0.05 V from that of the stack with no layer, for an unknown cause. So the zero of these shifts is unsure by about that much, and those from the blank were mostly more negative than the measured ones.", "threshold_shift_of_all_cells_V": {"mean": -1.419, "standard_error": 0.091, "cells": 123, "mean_from_the_stack_with_no_layer": -1.155}, "r2SCAN": {"vacuum_step_hafnia_less_silica_eV": -0.398, "slab_gap_eV": 3.809, "highest_filled_state_shares": {"O": 0.94, "Si": 0.0, "Hf": 0.04, "Ba": 0.02, "Rb": 0.0}, "lowest_empty_state_shares": {"O": 0.56, "Si": 0.17, "Hf": 0.11, "Ba": 0.1, "Rb": 0.06}, "threshold_shift_V": -0.568, "largest_force_left_eV_per_angstrom": 0.843, "dopants": {"Ba": {"effective_coordination_number": 5.06, "oxygen_bond_angstrom": 2.657, "share_of_its_oxygens_on_Si": 0.5, "share_of_its_oxygens_on_Hf": 0.54}, "Rb": {"effective_coordination_number": 5.44, "oxygen_bond_angstrom": 2.87, "share_of_its_oxygens_on_Si": 0.91, "share_of_its_oxygens_on_Hf": 0.09}}, "Si_O_Si_bridges": 44, "oxygens_on_one_Si": 8, "O_O_bonds": 0}, "HSE06_on_that_structure": {"vacuum_step_hafnia_less_silica_eV": -0.5, "slab_gap_eV": 4.747}, "structure_from_the_learned_potentials": {"cell_angstrom": [10.5, 10.5, 30.0], "elements": "O Si Si Si O O O Si O O O O O O O Si O O Si Si O O Si O O Si O O Si O Si O Si O Si O O O Si O O O O O Si Si O O O Si O O O O Si O O Si O O O O O Si O Si O Si Si Si O O O O Hf O O O Hf Hf O Hf O Hf Hf O O Hf O O O O Hf O O O O Hf Hf O O O Hf O O Hf O O O O Hf O Hf Hf O O Hf Hf Hf O O O O O O O O O Hf O O Hf Hf Hf Hf O O O O Hf O O O O Ba O O Ba Ba Rb Rb Ba Ba O O O O Ba O", "tags": "000101011001010100111011011100010111100000010000100101010111101011000101121212111112222212121112122222221121222112121211212212111121221211222111111111111111111", "positions_angstrom": [[7.743, 0.365, 5.763], [9.655, 6.299, 8.382], [7.18, 1.645, 6.638], [8.345, 6.207, 11.16], [1.966, 5.513, 5.965], [2.686, 3.894, 9.904], [10.245, 7.582, 7.597], [1.873, 9.307, 10.527], [0.388, 1.223, 13.507], [6.762, 8.245, 5.569], [7.498, 1.3, 8.216], [2.288, 2.702, 12.269], [8.402, 5.485, 7.731], [5.154, 0.504, 14.831], [0.429, 5.288, 8.304], [9.933, 8.421, 11.975], [3.124, 0.401, 6.99], [3.268, 7.054, 7.728], [3.66, 7.715, 12.676], [1.686, 3.76, 11.162], [7.258, 10.167, 10.341], [9.973, 4.476, 6.012], [5.361, 5.805, 11.109], [4.941, 6.785, 12.35], [5.882, 6.712, 7.556], [1.148, 6.156, 13.183], [8.624, 4.792, 11.792], [9.502, 0.878, 10.17], [1.796, 0.036, 7.86], [5.55, 1.588, 6.439], [4.544, 6.226, 8.314], [2.927, 8.373, 11.382], [3.195, 3.532, 8.406], [9.289, 6.581, 9.891], [1.734, 1.177, 12.675], [2.912, 0.574, 13.598], [0.433, 5.302, 14.302], [1.057, 1.199, 8.754], [6.973, 10.341, 8.765], [4.412, 6.795, 5.429], [4.245, 4.676, 7.932], [9.366, 8.758, 5.578], [4.045, 2.17, 8.515], [0.376, 8.656, 10.671], [7.913, 9.271, 6.158], [8.308, 4.665, 6.334], [7.144, 5.593, 5.53], [2.264, 9.379, 8.905], [9.496, 2.955, 8.478], [2.872, 6.86, 6.15], [5.365, 10.351, 8.407], [4.466, 6.404, 9.888], [7.734, 9.245, 7.807], [1.838, 0.253, 11.294], [6.051, 6.814, 5.944], [6.844, 6.262, 10.576], [7.751, 3.126, 6.308], [8.452, 0.41, 11.277], [0.416, 7.668, 13.04], [4.248, 8.812, 13.708], [2.669, 6.72, 13.553], [1.903, 3.441, 7.394], [1.365, 5.224, 11.829], [0.908, 4.65, 6.871], [0.337, 2.996, 10.703], [3.821, 10.173, 14.605], [0.64, 10.018, 6.888], [0.274, 8.526, 6.397], [4.538, 0.976, 7.557], [10.355, 2.058, 9.41], [1.712, 7.989, 5.759], [8.598, 7.498, 12.092], [8.997, 0.736, 20.079], [2.235, 5.826, 22.749], [10.12, 2.503, 20.274], [10.208, 2.331, 22.543], [8.829, 4.124, 20.688], [2.236, 9.326, 22.752], [5.02, 2.212, 20.351], [4.916, 5.623, 20.431], [8.74, 7.594, 20.849], [9.912, 5.787, 20.486], [1.454, 7.494, 17.056], [3.701, 9.325, 24.15], [6.366, 0.582, 23.048], [7.481, 2.333, 22.75], [4.953, 5.831, 22.566], [6.366, 7.58, 23.048], [7.384, 4.134, 16.852], [4.996, 0.579, 24.522], [6.172, 5.871, 18.913], [7.812, 4.082, 24.566], [10.003, 9.428, 20.373], [3.762, 3.889, 20.234], [0.901, 4.127, 20.9], [7.478, 9.332, 22.753], [1.35, 2.316, 19.039], [3.701, 2.325, 24.15], [8.958, 2.33, 24.13], [10.25, 7.581, 24.497], [7.81, 0.583, 24.565], [10.207, 5.83, 22.543], [3.7, 5.825, 24.148], [4.953, 9.331, 22.567], [3.348, 6.294, 19.316], [2.368, 0.554, 19.45], [2.553, 7.575, 24.566], [0.887, 9.608, 18.817], [2.553, 4.075, 24.566], [4.997, 7.577, 24.523], [1.121, 0.576, 23.031], [5.87, 7.574, 20.885], [1.854, 7.649, 18.982], [1.121, 4.075, 23.028], [3.976, 1.583, 18.667], [2.553, 0.575, 24.571], [7.605, 4.097, 18.774], [8.958, 5.829, 24.13], [2.196, 4.221, 19.042], [6.58, 2.258, 18.943], [10.252, 4.077, 24.499], [0.805, 5.758, 18.988], [10.249, 0.58, 24.498], [4.997, 4.079, 24.524], [9.19, 9.843, 12.298], [4.954, 2.332, 22.567], [6.22, 0.508, 20.858], [8.733, 9.04, 18.743], [4.923, 9.46, 20.482], [8.69, 6.023, 18.77], [2.236, 2.324, 22.752], [7.432, 7.54, 19.359], [1.121, 7.576, 23.028], [8.957, 9.33, 24.13], [7.519, 0.317, 18.679], [7.48, 5.831, 22.751], [0.83, 7.691, 20.789], [3.667, 0.608, 20.955], [7.811, 7.58, 24.565], [6.366, 4.081, 23.049], [10.206, 9.33, 22.543], [9.392, 3.142, 18.494], [0.887, 0.55, 20.936], [7.71, 0.554, 16.827], [0.551, 9.711, 16.142], [6.147, 4.031, 20.884], [2.613, 4.428, 17.164], [9.274, 3.151, 13.517], [5.473, 2.308, 16.531], [7.194, 9.406, 14.451], [4.955, 1.627, 11.94], [10.195, 5.096, 16.74], [3.593, 6.544, 16.21], [6.19, 9.22, 18.87], [2.975, 9.674, 15.863], [7.766, 1.6, 12.07], [3.33, 9.09, 19.322], [7.412, 3.494, 9.819], [5.342, 4.254, 11.333]]}, "structure_after_r2SCAN": {"cell_angstrom": [10.5, 10.5, 30.0], "elements": "O Si Si Si O O O Si O O O O O O O Si O O Si Si O O Si O O Si O O Si O Si O Si O Si O O O Si O O O O O Si Si O O O Si O O O O Si O O Si O O O O O Si O Si O Si Si Si O O O O Hf O O O Hf Hf O Hf O Hf Hf O O Hf O O O O Hf O O O O Hf Hf O O O Hf O O Hf O O O O Hf O Hf Hf O O Hf Hf Hf O O O O O O O O O Hf O O Hf Hf Hf Hf O O O O Hf O O O O Ba O O Ba Ba Rb Rb Ba Ba O O O O Ba O", "tags": "000101011001010100111011011100010111100000010000100101010111101011000101121212111112222212121112122222221121222112121211212212111121221211222111111111111111111", "positions_angstrom": [[7.743, 0.365, 5.763], [9.655, 6.299, 8.382], [7.18, 1.645, 6.638], [8.438, 6.193, 11.187], [1.966, 5.513, 5.965], [2.708, 3.889, 9.899], [10.245, 7.582, 7.597], [1.917, 9.401, 10.536], [0.606, 1.145, 13.571], [6.762, 8.245, 5.569], [7.498, 1.3, 8.216], [2.252, 2.856, 12.289], [8.402, 5.485, 7.731], [5.627, 0.195, 14.422], [0.429, 5.288, 8.304], [10.002, 8.492, 11.985], [3.124, 0.401, 6.99], [3.268, 7.054, 7.728], [3.612, 7.769, 12.669], [1.636, 3.825, 11.108], [7.241, 10.148, 10.334], [9.973, 4.476, 6.012], [5.428, 5.937, 11.183], [5.037, 7.034, 12.362], [5.882, 6.712, 7.556], [1.167, 6.195, 13.036], [8.674, 4.744, 11.752], [9.476, 0.88, 10.159], [1.796, 0.036, 7.86], [5.55, 1.588, 6.439], [4.544, 6.226, 8.314], [2.979, 8.451, 11.339], [3.195, 3.532, 8.406], [9.317, 6.611, 9.884], [1.902, 1.269, 12.692], [3.24, 0.811, 13.517], [0.355, 5.33, 14.067], [1.057, 1.199, 8.754], [6.973, 10.341, 8.765], [4.412, 6.795, 5.429], [4.245, 4.676, 7.932], [9.366, 8.758, 5.578], [4.045, 2.17, 8.515], [0.408, 8.778, 10.669], [7.913, 9.271, 6.158], [8.308, 4.665, 6.334], [7.144, 5.593, 5.53], [2.264, 9.379, 8.905], [9.492, 2.939, 8.445], [2.872, 6.86, 6.15], [5.365, 10.351, 8.407], [4.549, 6.401, 9.89], [7.734, 9.245, 7.807], [1.975, 0.357, 11.286], [6.051, 6.814, 5.944], [6.918, 6.343, 10.656], [7.751, 3.126, 6.308], [8.411, 0.424, 11.268], [0.585, 7.807, 13.019], [3.885, 8.789, 13.869], [2.747, 6.555, 13.291], [1.903, 3.441, 7.394], [1.276, 5.337, 11.612], [0.908, 4.65, 6.871], [0.338, 2.983, 10.659], [4.091, 10.314, 14.52], [0.64, 10.018, 6.888], [0.274, 8.526, 6.397], [4.538, 0.976, 7.557], [10.34, 2.044, 9.397], [1.712, 7.989, 5.759], [8.772, 7.432, 12.165], [10.105, 0.226, 19.309], [3.425, 5.388, 21.818], [11.229, 1.999, 19.405], [11.398, 1.893, 21.611], [10.042, 3.674, 19.711], [3.426, 8.889, 21.821], [6.087, 1.836, 19.506], [6.136, 5.262, 19.525], [9.946, 7.124, 19.88], [11.15, 5.34, 19.519], [2.868, 7.033, 16.175], [4.891, 8.887, 23.218], [7.556, 0.144, 22.116], [8.671, 1.896, 21.819], [6.143, 5.394, 21.634], [7.556, 7.142, 22.116], [8.285, 3.6, 15.973], [6.186, 0.141, 23.591], [7.341, 5.47, 17.932], [9.002, 3.644, 23.635], [11.17, 8.947, 19.475], [4.93, 3.588, 19.681], [2.099, 3.629, 19.985], [8.668, 8.894, 21.821], [2.276, 1.934, 18.051], [4.891, 1.887, 23.218], [10.148, 1.893, 23.199], [11.44, 7.143, 23.566], [9.0, 0.146, 23.634], [11.396, 5.392, 21.611], [4.89, 5.388, 23.216], [6.143, 8.893, 21.635], [4.593, 5.855, 18.408], [3.428, 0.149, 18.343], [3.743, 7.137, 23.634], [2.008, 9.078, 17.924], [3.743, 3.638, 23.634], [6.186, 7.139, 23.591], [2.311, 0.138, 22.099], [7.112, 7.159, 19.943], [3.086, 7.188, 18.065], [2.311, 3.638, 22.096], [4.77, 1.755, 17.944], [3.743, 0.137, 23.639], [8.665, 3.622, 17.92], [10.148, 5.392, 23.198], [3.517, 3.61, 18.287], [7.482, 1.796, 17.964], [11.442, 3.639, 23.567], [2.078, 5.212, 18.068], [11.439, 0.142, 23.567], [6.186, 3.641, 23.592], [9.147, 9.857, 12.286], [6.144, 1.894, 21.635], [7.368, 0.109, 19.939], [9.891, 8.634, 17.798], [6.094, 9.042, 19.529], [9.887, 5.485, 17.818], [3.426, 1.886, 21.82], [8.661, 7.091, 18.387], [2.31, 7.139, 22.096], [10.147, 8.892, 23.199], [8.661, 0.013, 17.85], [8.67, 5.393, 21.819], [2.021, 7.199, 19.894], [4.855, 0.177, 19.842], [9.001, 7.142, 23.633], [7.556, 3.643, 22.117], [11.396, 8.892, 21.611], [10.203, 2.323, 17.608], [2.058, 0.125, 19.955], [8.962, 0.032, 15.978], [0.929, 9.43, 15.556], [7.391, 3.624, 19.878], [3.966, 3.898, 16.341], [9.218, 3.012, 13.629], [6.029, 2.256, 15.789], [7.452, 8.847, 14.48], [4.935, 1.634, 11.546], [11.695, 3.958, 16.049], [4.845, 5.961, 15.416], [7.363, 8.859, 17.915], [3.424, 10.444, 15.987], [7.708, 1.646, 11.986], [4.51, 8.682, 18.334], [7.452, 3.528, 9.87], [5.367, 4.423, 11.578]]}, "run_times": ["melt and quench of 2 cells with the learned potential PET-MAD, 64 runs (159 atoms): 1,761 to 6,635 s each on 4 vCPUs (AMD EPYC, Intel Xeon).", "r²SCAN relaxation, 123 runs (159 atoms): 126 to 4,817 s each on 16 vCPUs (AMD EPYC, Intel Xeon).", "HSE06 single point, 4 runs (159 atoms): 655 to 1,001 s each on 16 vCPUs (Intel Xeon)."]}